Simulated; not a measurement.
{"formula": "Rb2HgAuI6", "space_group": "C2/m", "property": "effective masses", "method": {"name": "r²SCAN+rVV10 without spin–orbit coupling or phonons, as the bare bands' conductivity masses, averaged over each edge's carriers at 300 K", "program": "The DFT code and BoltzTraP2 26.3.1", "known_error": "We have no test on magnets, whose masses depend strongly on the functional."}, "notes": ["A carrier's mass is the harmonic mean over directions.", "The distance to the next band is the least at one k-point, among the states within 0.1 eV of the edge.", "The masses are averaged over magnetic domains.", "Spin–orbit coupling on its heavy atoms can change the masses markedly.", "The moments are held in their order, which a real crystal may have lost at 300 K. Another order, even of nearly the same energy, can halve or double a heavy mass.", "The remaining notes are on the crystal's structure and ground state.", "r²SCAN+rVV10 can choose the wrong magnetic order, or give one to a crystal that really has none."], "caution": "Some of these results are doubtful; see the notes after them.", "values": {"electron_mass_mₑ": 0.95, "electron_masses_by_direction_mₑ": {"along b": 0.34, "at 14° from c": 5.8, "at 14° from the normal to the bc plane": 17}, "electron_density_of_states_mass_mₑ": 3.3, "effective_density_of_conduction_states_at_300_K_per_cm3": 1.5e+20, "distance_to_the_next_conduction_band_of_its_spin_eV": 0.77, "hole_mass_mₑ": 2.6, "hole_masses_by_direction_mₑ": {"at 3° from c": 1.2, "along b": 5.5, "at 3° from the normal to the bc plane": 8.5}, "hole_density_of_states_mass_mₑ": 2.6, "effective_density_of_valence_states_at_300_K_per_cm3": 1.1e+20, "distance_to_the_next_valence_band_of_its_spin_eV": 0.94}, "structure": {"cell": {"a": 13.155, "b": 7.94, "c": 9.018, "beta": 119.3}, "sites": [["Rb", "4i", 0.2191, 0, 0.7147], ["Hg", "2a", 0, 0, 0], ["Au", "2d", 0, 0.5, 0.5], ["I", "4i", 0.2319, 0, 0.134], ["I", "8j", 0.048, 0.2563, 0.3255]], "relaxed_in": "r²SCAN+rVV10", "starting_structure": "a calculated one from the Alexandria database"}, "ground_state": {"method": "r²SCAN+rVV10", "program": "dft", "energy_above_hull_meV_per_atom": 41, "magnetic_order": "antiferromagnetic"}, "notes_on_the_results": {"notes": ["The gap of these bands, 0.22 eV, is well under HSE06's, 0.66, so their edges may be other states than the real ones, or have other shapes.", "The magnetic cell is twice as large as the crystal's primitive cell. That folds the bands, so the next band can be the same one, brought from another wavevector.", "The remaining notes are on the crystal's structure and ground state.", "The ground state's band edges weren't searched for again with spin–orbit coupling, so its gap with that may be too wide.", "In r²SCAN+rVV10, a gap as narrow as this crystal's is often half the real one, or less."]}, "run_times": {"this_property": ["r²SCAN+rVV10 single point with band energies, 7 runs (20 atoms, 128 k-points, spin-polarised): from 83 s (bands at 1 k-point) to 6.5 min (bands at 266 k-points) on 16 vCPUs, summing to 25 min.", "BoltzTraP2, band interpolation and Boltzmann transport (20 atoms, 4 bands, 680 irreducible k-points): 23 s on 4 vCPUs (AMD EPYC).", "Together these used 6.6 vCPU-hours."]}}